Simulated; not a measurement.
{"formula": "CrTe3", "space_group": "P2_1/c", "property": "effective masses", "method": {"name": "r²SCAN+rVV10 without spin–orbit coupling or phonons, as the bare bands' conductivity masses, averaged over each edge's carriers at 300 K", "program": "The DFT code and BoltzTraP2 26.3.1", "known_error": "We have no test on magnets, whose masses depend strongly on the functional."}, "notes": ["The layers lie in the bc plane.", "A carrier's mass is the harmonic mean over directions.", "The distance to the next band is the least at one k-point, among the states within 0.1 eV of the edge.", "Spin–orbit coupling on its heavy atoms can change the masses markedly.", "The moments are held in their order, which a real crystal may have lost at 300 K. Another order, even of nearly the same energy, can halve or double a heavy mass.", "The remaining notes are on the crystal's structure and ground state.", "Without a U, the gap in r²SCAN+rVV10 of a compound with moments on an open d shell can be several times too narrow.", "r²SCAN+rVV10 can choose the wrong magnetic order, or give one to a crystal that really has none."], "caution": "Some of these results are doubtful; see the notes after them.", "structure": {"cell": {"a": 7.976, "b": 11.46, "c": 11.642, "beta": 118.61}, "sites": [["Cr", "4e", 0.0027, 0.0001, 0.1739], ["Cr", "4e", 0.0181, 0.216, 0.506], ["Te", "4e", 0.2077, 0.6164, 0.2344], ["Te", "4e", 0.2119, 0.617, 0.9042], ["Te", "4e", 0.2169, 0.5938, 0.5701], ["Te", "4e", 0.2589, 0.174, 0.9323], ["Te", "4e", 0.2591, 0.1777, 0.2393], ["Te", "4e", 0.3037, 0.0524, 0.6004]], "relaxed_in": "r²SCAN+rVV10", "starting_structure": "a calculated one from the Materials Project"}, "values": {"electron_mass_mₑ": 0.84, "electron_masses_by_direction_mₑ": {"along b": 0.49, "along c": 0.7, "normal to the bc plane": 14}, "electron_mass_within_layers_mₑ": 0.57, "electron_density_of_states_mass_mₑ": 2.0, "effective_density_of_conduction_states_at_300_K_per_cm3": 7.3e+19, "distance_to_the_next_conduction_band_of_its_spin_eV": 0.0, "hole_mass_mₑ": 0.98, "hole_masses_by_direction_mₑ": {"along a": 0.64, "along b": 0.99, "normal to the ab plane": 2.0}, "hole_mass_within_layers_mₑ": 1.1, "hole_density_of_states_mass_mₑ": 1.5, "effective_density_of_valence_states_at_300_K_per_cm3": 4.5e+19, "distance_to_the_next_valence_band_of_its_spin_eV": 0.0}, "ground_state": {"method": "r²SCAN+rVV10", "program": "dft", "energy_above_hull_meV_per_atom": 2, "magnetic_order": "antiferromagnetic"}, "notes_on_the_results": {"notes": ["The gap of these bands, 0.46 eV, is well under HSE06's, 0.87, but HSE06 can overstate the gaps of such compounds, so either may be the nearer.", "The real crystal may be a metal, without these band edges.", "The magnetic cell is twice as large as the crystal's primitive cell. That folds the bands, so the next band can be the same one, brought from another wavevector.", "A check of the slopes at some points suggests that the interpolation makes the electrons about 9% too heavy."]}, "run_times": {"this_property": ["r²SCAN+rVV10 single point with band energies, 13 runs (64 atoms, 24 k-points, spin-polarised): from 94 s (bands at 2 k-points) to 15 min (bands at 126 k-points) on 16 vCPUs (AMD EPYC), summing to 2.2 h.", "BoltzTraP2, band interpolation and Boltzmann transport (64 atoms, 38 bands, 576 irreducible k-points): 13 s on 4 vCPUs (Intel Xeon).", "Together these used 35 vCPU-hours."]}}